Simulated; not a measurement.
{"formula": "Ba2Zn2Sb3", "space_group": "C2/m", "property": "Bader charges", "method": {"name": "r²SCAN+rVV10, with Bader's analysis of the density", "program": "our DFT code", "known_error": "In our tests on over 100 crystals, our DFT code's and VASP's mean charges of an element differed by 0.01 e in the median, and by about 0.3 e at most, in perchlorates, where our DFT code's match a calculation with all the electrons."}, "notes": ["Sites are numbered by element in the order of the structure's list, and are given only where an element's atoms differ by 0.05 e or more.", "A Bader charge is not an oxidation state: in a salt it's usually smaller, and in an alloy it also counts how the atoms share the space.", "Our own script averages the atoms' charges, and gives any maximum of the density on a bond between two like atoms of a non-metal or metalloid to those atoms.", "Electrons between the atoms, as in an electride, count as an atom's unless the density has a maximum there.", "The values leave out spin–orbit coupling."], "caution": "The crystal's structure or ground state is in some doubt; see the notes after the results.", "structure": {"cell": {"a": 17.961, "b": 4.674, "c": 13.042, "beta": 126.85}, "sites": [["Ba", "4i", 0.103, 0, 0.4417], ["Ba", "4i", 0.2388, 0, 0.8443], ["Zn", "4i", 0.0872, 0, 0.1427], ["Zn", "4i", 0.4621, 0, 0.193], ["Sb", "4i", 0.0996, 0, 0.9449], ["Sb", "4i", 0.3552, 0, 0.7163], ["Sb", "4i", 0.4219, 0, 0.3692]], "relaxed_in": "r²SCAN+rVV10", "starting_structure": "a calculated one, made by putting other elements into a structure from the Materials Project or the Crystallography Open Database and relaxing it with the learned potential PET-OMat"}, "values": {"mean_charges_e": {"Ba": 1.29, "Zn": 0.27, "Sb": -1.04}, "charges_of_unlike_sites_e": {"Zn1": 0.32, "Zn2": 0.23, "Sb1": -1.01, "Sb2": -1.08, "Sb3": -1.03}, "mean_basin_volumes_Å3": {"Ba": 28.7, "Zn": 18.8, "Sb": 41.3}}, "ground_state": {"method": "r²SCAN+rVV10", "program": "our DFT code", "energy_above_hull_meV_per_atom": 20, "magnetic_order": "none"}, "notes_on_the_results": {"notes": ["The remaining notes are on the crystal's structure and ground state.", "The ground state's bands, in r²SCAN+rVV10, touch or overlap only slightly, and that functional can close a real gap."]}, "run_times": {"this_property": ["Our DFT code, r²SCAN+rVV10 single point with Bader charges (14 atoms, 240 k-points): 36 s on 16 vCPUs (AMD EPYC)."]}}